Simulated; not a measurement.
{"formula": "HgF2", "space_group": "Fm-3m", "property": "relaxed structure and ground state", "method": {"name": "revPBE", "program": "dft", "in_general": "The crystal is relaxed with density functional theory in a plane-wave PAW code, using revPBE, a GGA functional, with spin. DFT starts from a learned potential's guess (PET-MAD or PET-OMat) where that lies near the starting structure, and from the starting structure too where the guess goes far. A few collinear magnetic orders are tried wherever a moment survives, and the relaxation keeps the starting symmetry unless such an order lowers it. All this is at 0 K, for perfectly ordered crystals, without zero-point energy, spin–orbit coupling, a Hubbard U or long-range dispersion forces."}, "values": {"volume_Å3_per_atom": 15.56, "density_g_per_cm3": 8.49, "formation_energy_eV_per_atom": -1.22, "band_gap_eV": 1.01, "least_direct_gap_eV": 1.04, "magnetic_order": "none"}, "structure": {"cell": {"a": 5.715}, "sites": [["Hg", "4a", 0, 0, 0], ["F", "8c", 0.25, 0.25, 0.25]], "relaxed_in": "revPBE", "starting_structure": "a measured one from the Crystallography Open Database", "before_relaxation": {"space_group": "Fm-3m", "cell": {"a": 5.54}, "sites": [["Hg", "4a", 0, 0, 0], ["F", "8c", 0.25, 0.25, 0.25]]}}, "measured": ["Measured at an unlisted temperature: a = 5.540 Å (Ebert and Woitinek, Zeitschrift für anorganische und allgemeine Chemie, 1933; COD 1010580). Cells that old were often given in kX units, and so may be 0.2% too short. The relaxed volume is 9.8% larger."], "notes_on_the_results": {"notes": ["Relaxed HgF₂: space group Fm-3m, 3 atoms in the primitive cell, 15.56 Å³ per atom, 8.49 g/cm³", "Neighbours: Hg has 8 F at 2.47 Å [HgF₈ cube]. F has 4 Hg at 2.47 Å.", "Formation energy: −1.220 eV per atom, from fcc Hg (space group Fm-3m; revPBE puts this form 1 meV per atom lower than α-Hg) and F₂ molecules.", "Magnetism: no moments survive from a start with parallel spins.", "Band gap (revPBE): 1.01 eV, indirect, from W to Γ. The least direct gap is 1.04 eV, at Γ."]}, "run_times": {"this_calculation": ["revPBE single point (3 atoms, 6×6×6 k-mesh, spin-polarised): 2 s on 4 vCPUs (AMD EPYC).", "revPBE relaxation, 2 runs (3 atoms): 4 s (6×6×6 k-mesh, 7 steps) and 4 s (9×9×9 k-mesh, 2 steps) on 4 vCPUs (Intel Xeon).", "revPBE single point with band energies, 2 runs (3 atoms, 6×6×6 k-mesh): 1 s (bands at 52 k-points) and 1 s (bands at 12 k-points) on 4 vCPUs (AMD EPYC).", "Together these used 48 vCPU-seconds."]}}